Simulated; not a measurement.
{"formula": "Sr3BiAs", "space_group": "P2_1/c", "property": "spin–orbit splittings at the band edges", "method": {"name": "r²SCAN with spin–orbit coupling", "program": "dft", "known_error": "In our tests on 11 semiconductors with no atom heavier than tellurium, r²SCAN's split-off energies were typically 5% under the measured ones (in Carrier and Wei, arXiv:cond-mat/0403409), while its gaps are usually too narrow, and its spin splittings have had only one test against measurement (Sakano et al., arXiv:1205.3005)."}, "notes": ["The bands, and so the gap, were made self-consistent with spin–orbit coupling, with no atom moved.", "The crystal has an inversion, which with time reversal keeps every level twofold, so no band's spins are split.", "Coordinates of k are in the reciprocal axes of the conventional cell.", "The remaining notes are on the crystal's structure and ground state.", "With spin–orbit coupling a gap in r²SCAN+rVV10 is usually too narrow, so it needn't be nearer the real one than the gap without."], "caution": "The crystal's structure or ground state is in some doubt; see the notes after the results.", "values": {"r²SCAN_gap_without_the_coupling_eV": 0.75, "r²SCAN_gap_with_the_coupling_eV": 0.62, "valence_top_at": "zone-boundary point k = (0.5, 0, 0)", "conduction_bottom_at": "Γ", "valence_spin_splitting_meV": 0, "valence_spin_splitting_coefficient_α_eV_Å": 0, "conduction_spin_splitting_meV": 0, "conduction_spin_splitting_coefficient_α_eV_Å": 0}, "structure": {"cell": {"a": 9.37, "b": 8.624, "c": 9.005, "beta": 99.28}, "sites": [["Sr", "4e", 0.0515, 0.0045, 0.2193], ["Sr", "4e", 0.2635, 0.1132, 0.5824], ["Sr", "4e", 0.3693, 0.7042, 0.4805], ["Bi", "4e", 0.4118, 0.0652, 0.2637], ["As", "4e", 0.059, 0.7172, 0.012]], "relaxed_in": "r²SCAN+rVV10", "starting_structure": "a calculated one from the Alexandria database"}, "ground_state": {"method": "r²SCAN+rVV10", "program": "dft", "energy_above_hull_meV_per_atom": 37, "magnetic_order": "none"}, "notes_on_the_results": {"notes": ["Without the coupling, neither edge is a threefold level that lies clear of the other bands, so no split-off energy is given.", "The remaining notes are on the crystal's structure and ground state.", "The crystal lies 37 meV per atom above another structure of this formula, one built by analogy with a form of Ca₃BiAs, in space group Pmmn.", "Spin–orbit coupling narrows the gap in r²SCAN+rVV10 little, if at all. In our tests on such compounds of Pb, Bi or Po, that gap was typically 20 to 30% narrower than HSE06's, which may itself be too wide."]}, "run_times": {"this_property": ["r²SCAN single point (20 atoms, 18 k-points): 18 s on 4 vCPUs (AMD EPYC).", "r²SCAN single point (20 atoms, 60 k-points): 17 s on 16 vCPUs (AMD EPYC).", "r²SCAN single point with band energies, 2 runs (20 atoms, 36 k-points): 20 s (bands at 16 k-points) and 37 s (bands at 88 k-points) on 16 vCPUs (AMD EPYC).", "r²SCAN+SOC single point with band energies (20 atoms, 24 k-points, with a search for the band edges over many further k-points): 42 s on 16 vCPUs (AMD EPYC).", "Together these used 32 vCPU-minutes."]}}